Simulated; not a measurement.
{"formula": "InSe", "space_group": "P6_3/mmc", "property": "spin–orbit splittings at the band edges", "method": {"name": "r²SCAN with spin–orbit coupling", "program": "dft", "known_error": "In our tests on 11 semiconductors with no atom heavier than tellurium, r²SCAN's split-off energies were typically 5% under the measured ones (in Carrier and Wei, arXiv:cond-mat/0403409), while its gaps are usually too narrow, and its spin splittings have had only one test against measurement (Sakano et al., arXiv:1205.3005)."}, "notes": ["The bands, and so the gap, were made self-consistent with spin–orbit coupling, with no atom moved.", "The crystal has an inversion, which with time reversal keeps every level twofold, so no band's spins are split."], "caution": "The crystal's structure or ground state is in some doubt; see the notes after the results.", "structure": {"cell": {"a": 4.017, "c": 16.929}, "sites": [["In", "4f", "1/3", "2/3", 0.1677], ["Se", "4f", "1/3", "2/3", 0.5928]], "relaxed_in": "r²SCAN+rVV10", "starting_structure": "a calculated one from the Materials Project"}, "values": {"r²SCAN_gap_without_the_coupling_eV": 0.89, "r²SCAN_gap_with_the_coupling_eV": 0.86, "valence_top_at": "Γ", "conduction_bottom_at": "Γ", "valence_spin_splitting_meV": 0, "valence_spin_splitting_coefficient_α_eV_Å": 0, "conduction_spin_splitting_meV": 0, "conduction_spin_splitting_coefficient_α_eV_Å": 0}, "measured": ["Measured: band gap 1.34 eV (single crystal, 17 K, optical absorption edge).", "Measured: band gap 1.27 eV (300 K, optical absorption).", "Measured: band gap 1.28 eV."], "ground_state": {"method": "r²SCAN+rVV10", "program": "dft", "energy_above_hull_meV_per_atom": 0, "magnetic_order": "none"}, "notes_on_the_results": {"notes": ["Without the coupling, neither edge is a threefold level that lies clear of the other bands, so no split-off energy is given.", "The remaining notes are on the crystal's structure and ground state.", "At its size, the gap in r²SCAN+rVV10 is typically 20 to 40% too narrow, by our tests, and can be under half the real one."]}, "run_times": {"this_property": ["r²SCAN single point, 2 runs (8 atoms): 5 s (72 k-points) and 10 s (243 k-points) on 4 vCPUs (AMD EPYC).", "r²SCAN single point with band energies, 2 runs (8 atoms, 128 k-points): 8 s (bands at 3 k-points) and 20 s (bands at 78 k-points) on 4 vCPUs (AMD EPYC).", "r²SCAN+SOC single point with band energies (8 atoms, 98 k-points, with a search for the band edges): 33 s on 16 vCPUs (AMD EPYC).", "Together these used 12 vCPU-minutes."]}}